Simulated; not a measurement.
{"formula": "CaRuO3", "space_group": "P6_322", "property": "lattice thermal conductivity", "of": {"temperature_K": 300}, "method": {"name": "harmonic phonons by finite displacements in r²SCAN", "program": "Our DFT code for the forces and phonopy 4.13 for the interpolation, with our own scripts for the force constants and sums", "known_error": "In our tests of r²SCAN, 11 of 136 crystals with a measured structure had an imaginary mode, and in 7 crystals whose lowest mode was at 20i to 73i cm⁻¹, VASP's lay within 9 cm⁻¹ of it."}, "notes": ["Its magnetic state has less symmetry than its space group, as has any distortion that comes with it, which can split modes, and where it makes two kinds of one named point, the softer is listed.", "The electrons are smeared by 0.15 eV, which weakens any anomaly that comes from the Fermi surface.", "The k-points can move a metal's low modes far: in our tests a denser mesh raised one by half in one metal, and made a large imaginary one real in another.", "The spectrum is that of this magnetic state, and weak moments that the real metal lacks could hide an instability.", "The remaining notes are on the crystal's structure and ground state.", "Without a U, r²SCAN can turn an insulating oxide or halide with moments into a metal.", "r²SCAN can give a metal moments that are too large, or that the real one lacks, and can choose the wrong order."], "caution": "Some of these results are doubtful; see the notes after them.", "structure": {"cell": {"a": 5.505, "c": 5.085}, "sites": [["Ca", "2c", "1/3", "2/3", 0.25], ["Ru", "2b", 0, 0, 0.25], ["O", "6g", 0.7191, 0, 0]], "relaxed_in": "r²SCAN", "starting_structure": "a calculated one from the Open Quantum Materials Database"}, "values": {"conductivity_W_per_m_K": null}, "ground_state": {"method": "r²SCAN", "program": "our DFT code", "energy_above_hull_meV_per_atom": 66, "magnetic_order": "antiferromagnetic", "kind_of_order_is_decided_in_this_method": false}, "notes_on_the_results": {"notes": ["No conductivity was calculated, since the Boltzmann equation needs every phonon to be real.", "The imaginary modes weren't calculated again with more k-points, although too few can make one where the bands are steep.", "There are imaginary modes at 3 of the 6 wavevectors that were calculated. The lowest calculated mode is 214i cm⁻¹ at Γ. It has 75% of its kinetic energy on Ru and 23% on O. Ru moves furthest. So in r²SCAN the crystal would distort at 0 K, but that functional can invent such a mode in a magnetic metal. In our test it gave a stable ferromagnet (hcp Co) a mode of about 250i cm⁻¹ in two codes, where PBEsol has a real one at 266 cm⁻¹.", "The remaining notes are on the crystal's structure and ground state.", "The crystal lies 66 meV per atom above another structure of this formula, a measured one (COD 1533864) in space group Pnma.", "The magnetic order is undecided, since the lowest states are too close to rank with confidence.", "The ground state leaves out spin–orbit coupling, which is strong on Ru, and can change or remove the moments, and with them the order and any gap."]}, "run_times": {"this_property": ["Our DFT code, r²SCAN single point, 74 runs (spin-polarised): from 35 s (20 atoms, 256 k-points) to 2.3 min (40 atoms, 128 k-points) on 16 vCPUs (AMD EPYC), summing to 1.8 h.", "phonopy, phonon spectrum and thermal properties from given force constants (10 atoms): 2 s on 4 vCPUs (AMD EPYC).", "phonopy, phonon density of states from given force constants (10 atoms): 2 s on 4 vCPUs (AMD EPYC).", "Together these used 29 vCPU-hours."]}}